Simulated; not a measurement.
{"material": "amorphous Ge₁₅Te₄₆Se₃₉", "family": "infrared chalcogenide glasses", "design": {"base": "Te", "second": "Ge", "second_percent": 15, "third": "Se", "third_percent": 39, "fourth": null, "fourth_percent": 0}, "nominal_atomic_percent": {"Ge": 15.0, "Se": 39.0, "Te": 46.0}, "method": "One cell of this glass, which learned potentials quenched from the melt and DFT then relaxed. One cell's values scatter about the glass's. The melts were cooled under a load, which was chosen to bring six trial glasses near their measured densities. So fast a quench leaves more disorder than a real glass has, and the composition may really crystallise or unmix. VASP then calculated the cells in r²SCAN+rVV10 at one k-point, without spin. A cell counts as relaxed if no force is over 0.15 eV/Å. A learned potential proposes how the ions follow a strain or a field, and directions in which it slides are pinned. That can leave one cell's modulus a fifth too high. The moduli are Voigt's averages, an upper bound. Neighbours are counted within 0.4 Å of the sum of their covalent radii but not across four-membered rings, and their means are over the atoms. The mean bond length averages each kind of bond's median. The formation energy is from the elements' crystals and molecules, whose runs had their own cutoff and k-meshes, with no correction. The electrons' responses are plain r²SCAN's. The spectrum is of independent electrons on a finer mesh, with the empty bands raised by HSE06's shift. Tauc's line is fitted where α is 100,000 to 400,000 per cm. The index is at 1550 nm, from that spectrum alone. The index leaves out the defects' absorption, below the Tauc gap or under 0.25 eV in r²SCAN. A nearly gapless cell's index can be a fifth from the others'.", "check_against_measurements": {"summary": "Against measurements on chalcogenide films and glasses, this method's mean error, and its root-mean-square error in a change, were: density 3% low and 4% (32 cases, and 1 with no value); Young's modulus 14% low and 20% (32 cases); index 7% high and 11% (18 cases); dielectric constant κ 4% high and 24% (8 cases, and 2 with no value); Tauc gap 22% low and 29% (27 cases). Over amorphous materials of all sorts, they were 1% high and 2% for 50 bond lengths, and 1% high and 13% for 53 coordination numbers. Between like materials the Tauc gap did no better than predicting no change. There were too few cases to judge dielectric constant κ. No formation energy or thermal conductivity was compared.", "properties": {"density": {"bar": "met", "least_change_taken_as_resolved": "10%"}, "Young's modulus": {"bar": "missed, with an error in a change of 20%, against a bar of 13% and 44% for predicting no change", "least_change_taken_as_resolved": "22%"}, "refractive index": {"bar": "missed, with an error in a change of 11%, against a bar of 3.5% and 22% for predicting no change", "least_change_taken_as_resolved": "13%"}, "mean bond length": {"bar": "missed, with an error in a change of 2.7% among films, against a bar of 2% and 22% for predicting no change", "least_change_taken_as_resolved": "4%"}, "mean coordination number": {"bar": "missed, with an error in a change of 13% (15% among films), against a bar of 10% and 69% for predicting no change", "least_change_taken_as_resolved": "17%"}}, "failed": {"Tauc gap, between like materials": "an error in a change of 29%, against a bar of 9% and 24% for predicting no change"}}, "atoms_in_the_cell": {"Ge": 15, "Se": 39, "Te": 46}, "density_g_per_cm3": 5.011, "youngs_modulus_gpa": 19.301, "mean_coordination": 2.38, "mean_bond_length_angstrom": 2.573, "formation_energy_ev_per_atom": -0.022, "bulk_modulus_gpa": 15.123, "shear_modulus_gpa": 7.497, "failures": [], "structure_from_the_learned_potential": {"cubic_cell_side_angstrom": 14.993, "positions_angstrom": {"Ge": [[4.227, 4.679, 10.792], [13.775, 13.101, 14.703], [4.031, 9.612, 1.744], [13.979, 12.508, 9.057], [3.8, 4.608, 7.691], [11.998, 6.865, 5.649], [9.333, 9.543, 5.35], [12.186, 10.213, 9.738], [10.852, 0.439, 14.58], [6.157, 3.275, 13.642], [8.057, 0.759, 11.978], [12.36, 6.59, 9.326], [6.353, 10.23, 14.112], [11.029, 12.014, 1.351], [1.263, 9.057, 0.319]], "Se": [[4.266, 2.809, 12.252], [5.799, 4.887, 8.999], [7.934, 7.645, 5.469], [7.609, 3.645, 5.791], [4.7, 8.568, 3.745], [14.248, 13.252, 2.058], [13.799, 8.444, 9.768], [13.194, 0.395, 14.17], [10.195, 14.803, 12.355], [0.326, 9.912, 13.292], [8.937, 11.081, 7.151], [9.514, 3.171, 7.075], [1.901, 10.706, 1.951], [9.98, 14.153, 1.401], [6.946, 1.045, 14.047], [14.637, 7.519, 1.182], [12.74, 12.097, 11.064], [10.191, 9.148, 10.476], [9.985, 2.485, 0.361], [1.523, 0.147, 11.337], [10.682, 6.754, 7.625], [11.627, 9.101, 4.824], [5.738, 11.194, 1.227], [11.857, 3.008, 9.285], [4.108, 1.247, 8.988], [12.008, 11.566, 14.264], [5.754, 4.413, 0.605], [14.102, 14.724, 8.215], [7.829, 4.373, 12.349], [12.512, 11.277, 7.62], [3.412, 8.019, 0.084], [7.938, 2.743, 10.646], [2.247, 4.384, 9.484], [4.083, 6.672, 12.057], [7.007, 14.114, 10.527], [8.785, 11.288, 3.791], [12.692, 11.676, 3.005], [9.204, 10.508, 1.611], [1.122, 11.554, 9.438]], "Te": [[13.193, 7.124, 14.006], [10.363, 7.393, 2.232], [6.72, 7.667, 14.659], [0.32, 3.553, 13.197], [1.312, 10.036, 6.611], [4.314, 13.287, 3.885], [0.845, 4.221, 2.209], [0.383, 8.681, 4.303], [2.808, 13.999, 6.163], [7.123, 7.735, 2.992], [6.493, 11.463, 6.324], [14.261, 1.069, 10.352], [2.609, 13.908, 9.39], [13.83, 4.517, 8.776], [12.958, 2.872, 5.751], [6.162, 7.927, 11.24], [0.832, 2.678, 5.99], [0.924, 12.4, 13.44], [1.176, 1.69, 3.362], [5.406, 8.296, 8.611], [6.414, 0.377, 8.379], [8.425, 3.347, 3.363], [8.473, 11.043, 10.704], [6.544, 14.806, 4.268], [9.919, 0.6, 7.3], [8.445, 11.648, 13.372], [0.162, 6.138, 12.333], [2.445, 3.934, 0.019], [3.859, 14.169, 0.629], [4.073, 2.489, 6.179], [6.061, 2.07, 2.47], [10.961, 6.146, 11.506], [10.278, 14.828, 4.741], [14.596, 6.511, 5.81], [3.425, 6.425, 5.919], [11.828, 4.357, 14.926], [4.316, 10.943, 12.558], [5.109, 11.06, 8.631], [11.78, 3.533, 11.94], [4.677, 13.608, 13.022], [9.478, 6.156, 14.891], [4.576, 4.457, 4.184], [12.855, 0.791, 3.955], [0.635, 12.476, 5.567], [11.239, 5.159, 3.771], [1.333, 0.199, 0.296]]}}, "structure_relaxed_by_dft": {"cubic_cell_side_angstrom": 14.928, "positions_angstrom": {"Ge": [[4.209, 4.572, 10.737], [13.623, 13.288, 14.624], [3.876, 9.656, 1.794], [14.038, 12.455, 8.889], [3.906, 4.512, 7.585], [12.011, 6.931, 5.618], [9.408, 9.644, 5.284], [12.329, 10.158, 9.82], [10.707, 0.543, 14.559], [6.232, 3.135, 13.58], [8.067, 0.69, 11.81], [12.477, 6.668, 9.313], [6.206, 10.141, 13.967], [10.882, 12.002, 1.236], [1.035, 9.215, 0.427]], "Se": [[4.351, 2.634, 12.127], [5.826, 4.89, 8.99], [8.007, 7.761, 5.494], [7.27, 3.208, 6.222], [4.702, 8.826, 3.805], [13.983, 13.312, 2.081], [13.998, 8.431, 9.889], [13.085, 0.685, 14.352], [10.228, 14.766, 12.314], [0.162, 10.121, 13.319], [9.198, 11.232, 7.071], [9.434, 3.252, 7.085], [1.799, 10.858, 2.004], [9.806, 14.117, 1.396], [6.945, 0.862, 13.891], [14.283, 7.741, 1.266], [12.8, 12.194, 10.923], [10.573, 9.099, 11.025], [9.776, 2.53, 0.483], [1.835, 0.14, 11.056], [10.775, 7.062, 7.676], [11.655, 9.101, 4.638], [5.638, 11.223, 1.145], [11.88, 3.034, 9.26], [4.406, 1.251, 8.695], [11.887, 11.789, 14.048], [5.704, 4.167, 0.665], [14.249, 14.662, 8.034], [7.936, 4.231, 12.352], [12.571, 11.027, 7.593], [3.128, 8.041, 0.209], [7.882, 2.675, 10.498], [2.289, 4.312, 9.336], [3.963, 6.497, 12.075], [7.21, 13.959, 10.29], [8.712, 11.262, 3.653], [12.602, 11.573, 2.835], [9.167, 10.394, 1.507], [1.252, 11.502, 9.421]], "Te": [[13.073, 7.15, 13.933], [10.158, 7.281, 2.262], [6.567, 7.644, 14.72], [0.01, 3.454, 13.143], [1.544, 10.096, 6.365], [4.185, 12.689, 4.192], [1.176, 4.302, 2.387], [0.625, 8.534, 4.249], [2.079, 14.194, 5.382], [7.196, 7.792, 2.99], [6.664, 11.556, 6.606], [14.456, 1.083, 10.161], [2.728, 13.676, 9.168], [13.844, 4.551, 8.732], [12.834, 2.926, 5.679], [6.112, 7.717, 11.364], [0.723, 2.667, 5.942], [0.821, 12.584, 13.304], [1.25, 1.553, 3.408], [5.363, 8.227, 8.734], [6.959, 0.554, 8.263], [7.047, 3.689, 3.607], [8.347, 10.363, 10.554], [6.29, 14.417, 4.439], [10.083, 0.714, 7.244], [8.182, 11.599, 12.994], [0.24, 6.088, 12.469], [2.386, 3.487, 14.874], [4.023, 13.751, 0.683], [3.994, 2.209, 6.306], [5.839, 1.419, 2.385], [11.027, 6.098, 11.431], [10.062, 0.12, 4.572], [14.585, 6.552, 5.905], [3.794, 6.384, 5.763], [11.622, 4.31, 14.918], [4.074, 10.766, 12.501], [5.4, 11.015, 9.013], [11.802, 3.454, 11.931], [4.678, 13.4, 12.908], [9.334, 6.125, 14.776], [4.088, 4.556, 3.757], [12.719, 0.815, 3.861], [0.084, 12.245, 5.506], [11.254, 5.121, 3.87], [1.895, 0.646, 0.174]]}}, "run_times": ["melt and quench on a learned NEP in LAMMPS, and an anneal on PET-MAD-S 1.6, 6 runs (100 atoms): 957 to 1,253 s each on 4 vCPUs (AMD EPYC).", "r²SCAN+rVV10 relaxation in VASP, 6 runs (100 atoms): 702 to 2,620 s each on 16 vCPUs (AMD EPYC, Intel Xeon).", "r²SCAN response to a field in VASP, with no result, 3 runs: 86 to 13,178 s each on 16 vCPUs (AMD EPYC, Intel Xeon).", "r²SCAN+rVV10 elastic constants in VASP, 6 runs (100 atoms): 1,008 to 1,766 s each on 16 vCPUs (AMD EPYC, Intel Xeon).", "HSE06 levels in VASP, 4 runs (100 atoms): 256 to 315 s each on 16 vCPUs (AMD EPYC).", "r²SCAN optical spectrum in VASP, 4 runs (100 atoms): 435 to 680 s each on 16 vCPUs (AMD EPYC, Intel Xeon).", "r²SCAN response to a field in VASP (100 atoms): 2,032 s on 16 vCPUs (Intel Xeon).", "r²SCAN+rVV10 force constants in VASP (100 atoms): 869 s on 16 vCPUs (AMD EPYC)."]}